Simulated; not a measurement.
{"material": "RhPb₂ on SiGe(001)", "family": "metallic compounds on silicon and germanium", "design": {"semiconductor": "SiGe", "face": "(001)", "contact": "RhPb2"}, "name": "RhPb₂ on SiGe(001)", "semiconductor": "SiGe", "semiconductor_face": "(001)", "contact": "RhPb2", "contact_structure": "relaxed from COD 1524519", "contact_space_group": "I4/mcm", "spin": "none, so any magnetic order is left out", "terminating_element": null, "segregated_element": null, "method": "Periodic cells of alternating semiconductor and contact, each with two interfaces and its own orientation of the contact, which takes the strain. The learned potential PET-MAD chose each cell's endings and arrangement. Our DFT code then relaxed all but the semiconductor's middle in r²SCAN (PAW, 480 eV). A barrier joins r²SCAN's Fermi level to the bulk's HSE06 band edges through the electrostatic potential in that middle, with spin–orbit coupling in the valence edge. It and the interface energy are means of the cell's two interfaces. The interface energy is against the bulk semiconductor and the strained contact, whose strain energy is the learned potential's, at the chemical potentials given, which are in the middle of any range that is left free, and against the pure element for any added atoms. That with no reservoir has each cell at the potentials that favour it least, of those that the two crystals allow. A relaxation has settled once its forces are under 0.12 eV/Å and the next step promises under 0.03 eV, or once they are under 0.35 eV/Å and two steps have gained under 0.03 eV.", "check_against_measurements": {"summary": "This method failed its comparison with measurements on such contacts. Against published barriers of 12 compound contacts on Si and Ge, half of them sputtered nitrides and most with one reading, it was 0.30 eV off (root mean square). The difference between two contacts was 0.36 eV off, which is worse than the 0.26 eV of predicting none, and had the right sign in only 7 of 18 pairs that differ by 0.2 eV or more. Three of the nitrides, including the worst miss, had an amorphous layer at the interface, which the calculation lacks, but it fails without them too. SiGe and interface energies are unchecked. So these values are this method's, and aren't known to be a real contact's.", "properties": {}}, "notes": ["every interface is clean and at 0 K; the search lets the outer 3 to 4 Å of each crystal mix, which for a reactive metal can take up most or all of the contact, as that may be only 11 Å thick", "the search is short and can miss the lowest arrangement, and the barriers have no image lowering or band bending", "the k-mesh is shifted to leave out the zone's centre, so states at a band's very edge aren't sampled; a negative barrier means that the Fermi level lies in the band, and its size is rough", "VASP supplied the band edges' small steps from the k-mesh to the true extrema, and the spin–orbit shift", "SiGe is an ordered crystal, which stands for the alloy with equal parts"], "caution": "Some of these results are doubtful; see the notes after them.", "electron_barrier_eV": 0.82, "hole_barrier_eV": 0.21, "hse06_band_gap_eV": 1.03, "interface_energy_J_per_m2": 0.25, "interface_energy_with_no_reservoir_J_per_m2": 0.37, "values_are": "means over the cells", "cells_without_a_result": 0, "barrier_standard_error_eV": 0.07, "barrier_standard_error_is": "from the 0.14 eV by which such a contact's cells usually scatter", "chemical_potentials_against_the_elements_eV": {"Si": 0.01, "Ge": 0.01, "Rh": -0.17, "Pb": -0.08}, "cells": [{"contact_face": "(110)", "contact_strains_percent": [2.2, -6.0], "area_angstrom2": 107.6, "formula": "Ge56Pb48Rh36Si62", "electron_barrier_eV": 0.72, "hole_barrier_eV": 0.31, "interface_energy_J_per_m2": 0.05, "depth_of_the_deepest_atom_whose_bonding_differs_from_the_bulks_angstrom": 4.2, "k_mesh": [6, 2, 1], "largest_force_eV_per_angstrom": 0.058, "relaxation_settled": true, "thickest_mixed_layer_angstrom": 1.2, "contact_atoms": 84, "contact_atoms_over_3.6_angstrom_from_the_semiconductors": 47, "structure_from_the_learned_potential": {"lattice_angstrom": [[3.921, 3.921, 0.0], [-15.682, 11.762, 0.0], [5.077, -0.374, 39.614]], "species": ["Pb", "Pb", "Pb", "Pb", "Pb", "Pb", "Pb", "Pb", "Pb", "Pb", "Rh", "Pb", "Pb", "Rh", "Rh", "Rh", "Rh", "Rh", "Rh", "Si", "Si", "Rh", "Si", "Si", "Si", "Rh", "Si", "Rh", "Si", "Ge", "Ge", "Ge", "Ge", "Ge", "Ge", "Ge", "Si", "Si", "Si", "Si", "Si", "Si", "Si", "Ge", "Ge", "Ge", "Ge", "Ge", "Ge", "Ge", "Si", "Si", "Si", "Si", "Si", "Si", "Si", "Ge", "Ge", "Ge", "Ge", "Ge", "Ge", "Ge", "Si", "Si", "Si", "Si", "Si", "Si", "Si", "Ge", "Ge", "Ge", "Ge", "Ge", "Ge", "Ge", "Si", "Si", "Si", "Si", "Si", "Si", "Si", "Ge", "Ge", "Ge", "Ge", "Ge", "Ge", "Ge", "Si", "Si", "Si", "Si", "Si", "Si", "Si", "Ge", "Ge", "Ge", "Ge", "Ge", "Ge", "Ge", "Si", "Si", "Si", "Si", "Si", "Si", "Si", "Ge", "Ge", "Ge", "Ge", "Ge", "Ge", "Ge", "Si", "Si", "Si", "Si", "Si", "Si", "Si", "Si", "Ge", "Ge", "Ge", "Ge", "Ge", "Ge", "Rh", "Rh", "Si", "Rh", "Rh", "Si", "Rh", "Ge", "Si", "Si", "Si", "Rh", "Rh", "Rh", "Rh", "Rh", "Pb", "Pb", "Pb", "Pb", "Pb", "Pb", "Pb", "Pb", "Pb", "Pb", "Pb", "Pb", "Pb", "Pb", "Pb", "Pb", "Rh", "Rh", "Rh", "Rh", "Rh", "Rh", "Rh", "Rh", "Pb", "Pb", "Pb", "Pb", "Pb", "Pb", "Pb", "Pb", "Pb", "Pb", "Pb", "Pb", "Pb", "Pb", "Pb", "Pb", "Rh", "Rh", "Rh", "Rh", "Rh", "Rh", "Rh", "Rh", "Pb", "Pb", "Pb", "Pb"], "cartesian_positions_angstrom": [[-9.092, 7.164, -15.951], [-5.995, 7.815, -15.974], [-1.222, 6.008, -15.727], [-10.921, 9.973, -15.722], [-4.175, 5.249, -15.769], [-9.969, 13.155, -15.508], [0.758, 3.359, -15.493], [3.727, 3.992, -15.402], [-8.218, 10.201, -14.088], [-2.249, 2.64, -13.809], [-5.438, 9.321, -13.769], [-13.045, 12.596, -13.56], [-2.738, 8.722, -13.528], [-7.534, 7.528, -13.593], [0.205, 1.865, -13.078], [-0.464, 4.975, -13.139], [-10.862, 14.167, -12.992], [-4.55, 6.6, -13.029], [-11.784, 10.35, -12.919], [-2.641, 5.381, -12.753], [-9.732, 7.372, -12.662], [-4.287, 3.854, -12.249], [-10.348, 11.978, -12.13], [3.377, 3.886, -11.847], [0.982, 3.692, -11.809], [-7.975, 11.762, -11.826], [-5.314, 8.305, -11.68], [-9.537, 9.409, -11.556], [-7.613, 7.894, -11.276], [-0.04, 5.933, -10.701], [-4.158, 5.689, -10.612], [-11.532, 13.579, -10.511], [-11.85, 9.877, -10.524], [0.085, 1.878, -10.444], [-4.045, 9.747, -10.159], [-7.725, 10.185, -10.082], [-2.036, 5.836, -9.256], [-1.986, 1.973, -9.205], [-13.585, 13.653, -9.149], [-9.857, 9.846, -9.015], [-9.76, 13.838, -8.973], [-5.915, 5.779, -8.982], [-5.866, 9.847, -8.704], [1.98, 3.916, -7.771], [-1.981, 3.916, -7.75], [-1.951, 7.712, -7.676], [-9.808, 11.827, -7.644], [-13.69, 11.829, -7.584], [-5.895, 7.759, -7.563], [-9.816, 7.958, -7.508], [-7.882, 11.776, -6.212], [-3.895, 7.818, -6.244], [-7.841, 7.847, -6.19], [0.005, 3.918, -6.324], [-3.906, 3.9, -6.278], [-11.74, 11.776, -6.221], [-0.026, 0.015, -6.273], [-11.762, 9.802, -4.852], [-7.841, 5.881, -4.852], [-7.841, 9.802, -4.852], [0.0, 5.881, -4.852], [-3.921, 5.881, -4.852], [-11.762, 13.722, -4.852], [0.0, 1.96, -4.852], [-5.881, 9.802, -3.465], [-1.96, 5.881, -3.465], [-5.881, 5.881, -3.465], [1.96, 1.96, -3.465], [-1.96, 1.96, -3.465], [-9.802, 9.802, -3.465], [-9.802, 13.722, -3.465], [-9.802, 7.841, -2.079], [-1.96, 7.841, -2.079], [-5.881, 7.841, -2.079], [1.96, 3.921, -2.079], [-1.96, 3.921, -2.079], [-9.802, 11.762, -2.079], [-13.722, 11.762, -2.079], [-3.921, 7.841, -0.693], [0.0, 3.921, -0.693], [-3.921, 3.921, -0.693], [-11.762, 11.762, -0.693], [0.0, 0.0, -0.693], [-7.841, 7.841, -0.693], [-7.841, 11.762, -0.693], [-7.841, 5.881, 0.693], [0.0, 5.881, 0.693], [-3.921, 5.881, 0.693], [-11.762, 13.722, 0.693], [0.0, 1.96, 0.693], [-7.841, 9.802, 0.693], [-11.762, 9.802, 0.693], [-1.96, 5.881, 2.079], [1.96, 1.96, 2.079], [-1.96, 1.96, 2.079], [-9.802, 9.802, 2.079], [-9.802, 13.722, 2.079], [-5.881, 5.881, 2.079], [-5.881, 9.802, 2.079], [-1.96, 7.841, 3.465], [1.96, 3.921, 3.465], [-1.96, 3.921, 3.465], [-9.802, 11.762, 3.465], [-13.722, 11.762, 3.465], [-5.881, 7.841, 3.465], [-9.802, 7.841, 3.465], [0.0, 3.921, 4.852], [-11.762, 11.762, 4.852], [0.0, 0.0, 4.852], [-7.841, 7.841, 4.852], [-7.841, 11.762, 4.852], [-3.921, 3.921, 4.852], [-3.921, 7.841, 4.852], [0.056, 5.886, 6.221], [-11.731, 13.679, 6.207], [0.042, 1.96, 6.24], [-7.848, 9.771, 6.252], [-11.764, 9.847, 6.312], [-4.003, 5.886, 6.254], [-7.859, 5.906, 6.251], [-1.961, 5.976, 7.493], [-13.664, 13.674, 7.595], [-5.893, 9.874, 7.645], [-1.905, 2.018, 7.641], [-5.964, 5.98, 7.723], [-9.85, 13.583, 7.708], [-9.79, 9.754, 7.713], [-8.92, 11.673, 8.846], [-1.628, 4.114, 8.877], [-2.011, 7.845, 8.928], [2.341, 3.925, 9.002], [-6.065, 7.988, 9.075], [-6.463, 11.676, 9.155], [-14.737, 11.34, 9.212], [-13.399, 13.289, 9.86], [-10.315, 13.028, 10.156], [-3.862, 4.106, 10.162], [-9.814, 10.0, 10.182], [-2.065, 2.144, 10.235], [-3.974, 7.38, 10.356], [0.277, 3.731, 10.331], [-12.045, 11.207, 10.531], [-7.83, 8.759, 10.727], [0.142, 1.469, 10.933], [-0.195, 5.757, 11.294], [-1.875, 7.356, 11.506], [-9.529, 7.377, 11.512], [-5.627, 8.455, 11.609], [-14.189, 11.578, 11.896], [-4.176, 5.672, 11.846], [-8.322, 11.992, 11.875], [-7.062, 6.052, 12.147], [-12.325, 13.769, 12.421], [-1.955, 3.943, 12.508], [-9.102, 8.744, 14.008], [0.131, 1.49, 14.138], [-10.562, 11.462, 14.409], [0.971, 4.741, 14.167], [-6.161, 9.584, 14.121], [-0.966, 7.63, 14.166], [-4.045, 7.018, 14.179], [-13.533, 10.704, 14.463], [-6.962, 6.212, 15.526], [-1.942, 4.269, 15.802], [-12.721, 14.057, 15.801], [-7.86, 12.157, 16.004], [-4.98, 8.189, 16.536], [0.003, 6.245, 16.485], [-14.674, 12.123, 16.696], [-9.852, 10.167, 16.95], [-9.36, 7.169, 16.536], [-4.468, 5.262, 16.576], [0.503, 3.291, 16.748], [-10.307, 13.11, 16.853], [-7.414, 9.092, 17.407], [-2.492, 7.24, 17.337], [-1.476, 1.321, 17.412], [-12.27, 11.187, 17.671], [-4.5, 9.819, 18.987], [-3.45, 3.917, 18.936], [1.473, 1.95, 19.111], [-9.322, 11.782, 19.272], [-5.468, 6.588, 18.927], [-0.507, 4.605, 19.016], [-11.277, 14.423, 19.207], [-10.314, 8.549, 19.2], [-2.513, 7.2, 20.498], [-1.473, 1.312, 20.641], [-12.251, 11.122, 20.889], [-7.409, 9.235, 20.718], [-4.46, 5.24, 21.257], [0.498, 3.268, 21.441], [-10.296, 13.103, 21.657], [-9.383, 7.258, 21.513], [-4.95, 8.214, 21.444], [-0.039, 6.216, 21.303], [-14.731, 12.101, 21.595], [-9.8, 10.202, 21.729], [-6.909, 6.23, 22.193], [-1.983, 4.273, 22.284], [-12.76, 14.08, 22.496], [-7.856, 12.137, 22.646]]}, "structure_relaxed_in_r2scan": {"lattice_angstrom": [[3.921, 3.921, 0.0], [-15.682, 11.762, 0.0], [5.016, -0.209, 39.717]], "species": ["Pb", "Pb", "Pb", "Pb", "Pb", "Pb", "Pb", "Pb", "Pb", "Pb", "Rh", "Pb", "Pb", "Rh", "Rh", "Rh", "Rh", "Rh", "Rh", "Si", "Si", "Rh", "Si", "Si", "Si", "Rh", "Si", "Rh", "Si", "Ge", "Ge", "Ge", "Ge", "Ge", "Ge", "Ge", "Si", "Si", "Si", "Si", "Si", "Si", "Si", "Ge", "Ge", "Ge", "Ge", "Ge", "Ge", "Ge", "Si", "Si", "Si", "Si", "Si", "Si", "Si", "Ge", "Ge", "Ge", "Ge", "Ge", "Ge", "Ge", "Si", "Si", "Si", "Si", "Si", "Si", "Si", "Ge", "Ge", "Ge", "Ge", "Ge", "Ge", "Ge", "Si", "Si", "Si", "Si", "Si", "Si", "Si", "Ge", "Ge", "Ge", "Ge", "Ge", "Ge", "Ge", "Si", "Si", "Si", "Si", "Si", "Si", "Si", "Ge", "Ge", "Ge", "Ge", "Ge", "Ge", "Ge", "Si", "Si", "Si", "Si", "Si", "Si", "Si", "Ge", "Ge", "Ge", "Ge", "Ge", "Ge", "Ge", "Si", "Si", "Si", "Si", "Si", "Si", "Si", "Si", "Ge", "Ge", "Ge", "Ge", "Ge", "Ge", "Rh", "Rh", "Si", "Rh", "Rh", "Si", "Rh", "Ge", "Si", "Si", "Si", "Rh", "Rh", "Rh", "Rh", "Rh", "Pb", "Pb", "Pb", "Pb", "Pb", "Pb", "Pb", "Pb", "Pb", "Pb", "Pb", "Pb", "Pb", "Pb", "Pb", "Pb", "Rh", "Rh", "Rh", "Rh", "Rh", "Rh", "Rh", "Rh", "Pb", "Pb", "Pb", "Pb", "Pb", "Pb", "Pb", "Pb", "Pb", "Pb", "Pb", "Pb", "Pb", "Pb", "Pb", "Pb", "Rh", "Rh", "Rh", "Rh", "Rh", "Rh", "Rh", "Rh", "Pb", "Pb", "Pb", "Pb"], "cartesian_positions_angstrom": [[-9.07, 6.992, -15.915], [-6.046, 7.751, -16.017], [-1.201, 5.978, -15.735], [-10.862, 9.89, -15.503], [-4.168, 5.236, -15.864], [-9.938, 13.219, -15.289], [0.69, 3.339, -15.46], [3.661, 3.967, -15.227], [-8.15, 10.164, -14.089], [-2.298, 2.624, -13.853], [-5.412, 9.191, -13.757], [-13.113, 12.586, -13.479], [-2.712, 8.658, -13.62], [-7.578, 7.477, -13.6], [0.141, 1.886, -12.998], [-0.509, 4.997, -13.057], [-10.92, 14.128, -12.889], [-4.573, 6.55, -13.064], [-11.798, 10.329, -12.9], [-2.705, 5.292, -12.74], [-9.732, 7.245, -12.635], [-4.359, 3.841, -12.175], [-10.325, 11.914, -12.112], [3.332, 3.891, -11.766], [0.962, 3.715, -11.759], [-7.965, 11.757, -11.827], [-5.226, 8.224, -11.606], [-9.446, 9.314, -11.637], [-7.539, 7.865, -11.305], [-0.049, 5.94, -10.638], [-4.164, 5.709, -10.583], [-11.555, 13.575, -10.464], [-11.789, 9.83, -10.467], [0.059, 1.895, -10.394], [-4.002, 9.731, -10.18], [-7.746, 10.172, -10.079], [-2.05, 5.853, -9.222], [-2.013, 1.972, -9.151], [-13.595, 13.639, -9.105], [-9.835, 9.839, -8.982], [-9.745, 13.824, -8.96], [-5.916, 5.782, -8.946], [-5.849, 9.85, -8.741], [1.974, 3.907, -7.743], [-2.0, 3.924, -7.724], [-1.957, 7.717, -7.644], [-9.802, 11.827, -7.619], [-13.698, 11.811, -7.565], [-5.899, 7.777, -7.567], [-9.81, 7.938, -7.505], [-7.87, 11.772, -6.204], [-3.909, 7.823, -6.235], [-7.838, 7.846, -6.186], [-0.003, 3.915, -6.311], [-3.915, 3.902, -6.258], [-11.743, 11.775, -6.214], [-0.026, 0.014, -6.259], [-11.762, 9.802, -4.852], [-7.841, 5.881, -4.852], [-7.841, 9.802, -4.852], [0.0, 5.881, -4.852], [-3.921, 5.881, -4.852], [-11.762, 13.722, -4.852], [0.0, 1.96, -4.852], [-5.881, 9.802, -3.465], [-1.96, 5.881, -3.465], [-5.881, 5.881, -3.465], [1.96, 1.96, -3.465], [-1.96, 1.96, -3.465], [-9.802, 9.802, -3.465], [-9.802, 13.722, -3.465], [-9.802, 7.841, -2.079], [-1.96, 7.841, -2.079], [-5.881, 7.841, -2.079], [1.96, 3.921, -2.079], [-1.96, 3.921, -2.079], [-9.802, 11.762, -2.079], [-13.722, 11.762, -2.079], [-3.921, 7.841, -0.693], [0.0, 3.921, -0.693], [-3.921, 3.921, -0.693], [-11.762, 11.762, -0.693], [0.0, 0.0, -0.693], [-7.841, 7.841, -0.693], [-7.841, 11.762, -0.693], [-7.841, 5.881, 0.693], [0.0, 5.881, 0.693], [-3.921, 5.881, 0.693], [-11.762, 13.722, 0.693], [0.0, 1.96, 0.693], [-7.841, 9.802, 0.693], [-11.762, 9.802, 0.693], [-1.96, 5.881, 2.079], [1.96, 1.96, 2.079], [-1.96, 1.96, 2.079], [-9.802, 9.802, 2.079], [-9.802, 13.722, 2.079], [-5.881, 5.881, 2.079], [-5.881, 9.802, 2.079], [-1.96, 7.841, 3.465], [1.96, 3.921, 3.465], [-1.96, 3.921, 3.465], [-9.802, 11.762, 3.465], [-13.722, 11.762, 3.465], [-5.881, 7.841, 3.465], [-9.802, 7.841, 3.465], [0.0, 3.921, 4.852], [-11.762, 11.762, 4.852], [0.0, 0.0, 4.852], [-7.841, 7.841, 4.852], [-7.841, 11.762, 4.852], [-3.921, 3.921, 4.852], [-3.921, 7.841, 4.852], [0.066, 5.878, 6.215], [-11.745, 13.669, 6.202], [0.051, 1.966, 6.255], [-7.86, 9.777, 6.243], [-11.751, 9.848, 6.273], [-4.011, 5.879, 6.238], [-7.858, 5.902, 6.241], [-1.962, 5.941, 7.446], [-13.658, 13.638, 7.626], [-5.895, 9.877, 7.613], [-1.901, 1.995, 7.635], [-5.961, 5.964, 7.699], [-9.823, 13.546, 7.619], [-9.8, 9.8, 7.691], [-8.916, 11.704, 8.853], [-1.625, 4.115, 8.879], [-1.968, 7.81, 8.89], [2.539, 3.914, 8.993], [-6.04, 7.974, 9.035], [-6.5, 11.735, 9.037], [-14.563, 11.523, 8.884], [-13.286, 13.302, 9.945], [-10.112, 13.329, 10.086], [-3.81, 4.139, 10.131], [-9.786, 10.011, 10.176], [-1.938, 2.138, 10.22], [-3.943, 7.328, 10.279], [0.397, 3.709, 10.182], [-12.142, 11.059, 10.45], [-7.844, 8.712, 10.679], [0.25, 1.515, 10.974], [-0.09, 5.674, 11.169], [-1.787, 7.189, 11.408], [-9.566, 7.297, 11.341], [-5.634, 8.341, 11.544], [-14.134, 11.675, 12.028], [-4.232, 5.669, 11.802], [-8.408, 11.908, 11.907], [-7.138, 5.963, 12.057], [-12.201, 13.802, 12.45], [-1.974, 4.049, 12.53], [-9.485, 8.55, 13.791], [0.17, 1.512, 14.158], [-10.284, 11.453, 14.67], [1.04, 4.673, 14.067], [-6.432, 9.285, 13.963], [-1.072, 7.512, 14.049], [-4.166, 6.858, 14.228], [-13.308, 10.792, 14.51], [-7.089, 5.929, 15.389], [-2.007, 4.15, 15.814], [-12.67, 14.119, 15.748], [-7.634, 12.368, 16.527], [-5.176, 7.869, 16.559], [-0.057, 6.111, 16.184], [-14.653, 12.201, 16.637], [-9.748, 10.516, 17.34], [-9.55, 6.745, 16.195], [-4.62, 5.026, 16.621], [0.458, 3.284, 16.858], [-10.196, 13.317, 16.856], [-7.746, 8.821, 16.916], [-2.631, 7.066, 17.352], [-1.529, 1.296, 17.422], [-12.246, 11.435, 17.814], [-4.952, 9.694, 18.772], [-3.552, 3.933, 19.022], [1.45, 2.037, 19.17], [-9.146, 12.028, 19.526], [-5.791, 6.401, 18.829], [-0.582, 4.635, 19.087], [-11.296, 14.522, 19.217], [-10.04, 8.759, 19.622], [-2.716, 7.264, 20.529], [-1.548, 1.398, 20.709], [-12.232, 11.3, 21.025], [-7.314, 9.619, 21.079], [-4.61, 5.337, 21.257], [0.441, 3.345, 21.456], [-10.315, 13.314, 21.635], [-9.434, 7.631, 22.151], [-5.046, 8.359, 21.901], [-0.164, 6.31, 21.364], [-14.778, 12.235, 21.668], [-9.802, 10.464, 22.078], [-7.02, 6.406, 22.011], [-2.058, 4.356, 22.314], [-12.799, 14.206, 22.559], [-7.998, 12.43, 22.984]]}}, {"contact_face": "(110)", "contact_strains_percent": [-2.8, -5.8], "area_angstrom2": 76.9, "formula": "Ge46Pb36Rh27Si45", "electron_barrier_eV": 0.82, "hole_barrier_eV": 0.22, "interface_energy_J_per_m2": 0.08, "rough_electron_barriers_at_the_semiconductors_upper_and_lower_faces_from_the_field_in_its_middle_eV": [0.75, 0.89], "depth_of_the_deepest_atom_whose_bonding_differs_from_the_bulks_angstrom": 4.2, "k_mesh": [6, 2, 1], "largest_force_eV_per_angstrom": 0.103, "relaxation_settled": true, "thickest_mixed_layer_angstrom": 2.7, "contact_atoms": 63, "contact_atoms_over_3.6_angstrom_from_the_semiconductors": 40, "structure_from_the_learned_potential": {"lattice_angstrom": [[3.921, 3.921, 0.0], [-11.762, 7.841, 0.0], [5.586, -1.494, 42.446]], "species": ["Pb", "Pb", "Pb", "Pb", "Pb", "Pb", "Pb", "Pb", "Rh", "Ge", "Pb", "Rh", "Rh", "Ge", "Rh", "Ge", "Ge", "Rh", "Rh", "Ge", "Si", "Si", "Si", "Si", "Rh", "Ge", "Si", "Ge", "Ge", "Ge", "Ge", "Ge", "Si", "Si", "Si", "Si", "Si", "Ge", "Ge", "Ge", "Ge", "Ge", "Si", "Si", "Si", "Si", "Si", "Ge", "Ge", "Ge", "Ge", "Ge", "Si", "Si", "Si", "Si", "Si", "Ge", "Ge", "Ge", "Ge", "Ge", "Si", "Si", "Si", "Si", "Si", "Ge", "Ge", "Ge", "Ge", "Ge", "Si", "Si", "Si", "Si", "Si", "Ge", "Ge", "Ge", "Ge", "Ge", "Si", "Si", "Si", "Si", "Si", "Ge", "Ge", "Ge", "Ge", "Ge", "Si", "Si", "Si", "Si", "Si", "Rh", "Rh", "Ge", "Ge", "Ge", "Ge", "Si", "Rh", "Rh", "Rh", "Ge", "Si", "Si", "Rh", "Si", "Rh", "Si", "Rh", "Pb", "Pb", "Pb", "Pb", "Pb", "Pb", "Pb", "Pb", "Pb", "Pb", "Pb", "Pb", "Rh", "Rh", "Rh", "Rh", "Rh", "Rh", "Pb", "Pb", "Pb", "Pb", "Pb", "Pb", "Pb", "Pb", "Pb", "Pb", "Pb", "Pb", "Rh", "Rh", "Rh", "Rh", "Rh", "Rh", "Pb", "Pb", "Pb"], "cartesian_positions_angstrom": [[0.378, 5.963, -15.518], [-4.799, 7.126, -15.482], [1.749, 0.624, -15.418], [-0.482, 2.819, -15.398], [-7.004, 9.307, -15.374], [-5.749, 4.089, -14.726], [1.71, 4.367, -12.903], [-1.905, 4.692, -12.944], [-3.766, 6.753, -12.881], [-6.18, 7.175, -12.347], [-11.052, 7.191, -12.451], [-5.664, 4.788, -12.062], [-1.775, 2.595, -11.134], [-4.134, 3.038, -11.63], [-0.069, 4.833, -10.592], [0.496, 2.328, -10.417], [-4.017, 8.423, -11.108], [2.479, 3.772, -10.157], [-6.43, 9.005, -10.751], [-3.802, 5.902, -10.515], [-8.665, 9.37, -10.297], [-2.402, 1.728, -9.061], [-1.82, 5.376, -9.199], [-5.876, 5.007, -9.673], [-10.428, 7.944, -9.9], [-6.85, 7.079, -9.248], [-9.168, 6.236, -9.001], [2.072, 3.365, -7.665], [-2.034, 3.637, -7.58], [-1.908, 7.453, -7.784], [-9.867, 8.556, -7.574], [-5.818, 8.326, -7.439], [0.01, 0.014, -6.231], [-3.819, 7.805, -6.286], [-7.885, 7.935, -6.261], [0.037, 3.858, -6.317], [-3.981, 3.888, -6.253], [0.0, 1.96, -4.852], [-7.841, 5.881, -4.852], [-7.841, 9.802, -4.852], [0.0, 5.881, -4.852], [-3.921, 5.881, -4.852], [-5.881, 9.802, -3.465], [-1.96, 5.881, -3.465], [-5.881, 5.881, -3.465], [1.96, 1.96, -3.465], [-1.96, 1.96, -3.465], [-9.802, 7.841, -2.079], [-5.881, 3.921, -2.079], [-5.881, 7.841, -2.079], [1.96, 3.921, -2.079], [-1.96, 3.921, -2.079], [-3.921, 7.841, -0.693], [0.0, 3.921, -0.693], [-3.921, 3.921, -0.693], [-7.841, 7.841, -0.693], [0.0, 0.0, -0.693], [-7.841, 5.881, 0.693], [0.0, 5.881, 0.693], [-3.921, 5.881, 0.693], [-7.841, 9.802, 0.693], [0.0, 1.96, 0.693], [-1.96, 5.881, 2.079], [1.96, 1.96, 2.079], [-1.96, 1.96, 2.079], [-5.881, 5.881, 2.079], [-5.881, 9.802, 2.079], [-5.881, 3.921, 3.465], [1.96, 3.921, 3.465], [-1.96, 3.921, 3.465], [-5.881, 7.841, 3.465], [-9.802, 7.841, 3.465], [0.0, 3.921, 4.852], [-7.841, 7.841, 4.852], [0.0, 0.0, 4.852], [-3.921, 3.921, 4.852], [-3.921, 7.841, 4.852], [0.015, 5.867, 6.281], [-7.867, 9.816, 6.276], [-0.023, 1.962, 6.226], [-3.909, 5.875, 6.24], [-7.808, 5.877, 6.202], [-5.818, 9.855, 7.586], [-5.878, 5.825, 7.62], [-1.974, 5.834, 7.669], [1.875, 2.019, 7.672], [-1.921, 1.941, 7.694], [-5.88, 7.846, 8.88], [-9.825, 7.879, 9.014], [-1.914, 7.792, 9.042], [-2.02, 3.881, 9.081], [1.91, 3.945, 9.137], [-7.746, 8.692, 10.134], [-3.982, 7.672, 10.309], [-7.795, 11.076, 10.408], [-4.035, 3.163, 10.575], [0.059, 4.651, 10.661], [-1.922, 3.792, 11.599], [-9.481, 7.786, 11.594], [-8.156, 5.659, 11.731], [-1.425, 1.35, 11.759], [-2.904, 5.999, 11.808], [-5.737, 6.405, 12.056], [-7.35, 8.877, 12.458], [-4.544, 4.261, 12.779], [-8.078, 11.176, 12.806], [0.684, 4.062, 12.956], [1.146, 1.651, 13.107], [-3.288, 2.435, 13.36], [-2.868, 7.89, 13.44], [-5.364, 8.323, 13.665], [-9.883, 6.724, 13.722], [-1.152, 1.998, 14.18], [-4.259, 6.141, 14.279], [-8.658, 8.629, 14.328], [-1.59, 4.695, 14.644], [-7.337, 6.25, 15.26], [2.606, 3.461, 15.377], [-6.669, 9.188, 17.035], [-0.183, 2.586, 17.019], [-9.763, 8.252, 17.102], [-4.418, 6.996, 17.207], [-5.364, 3.971, 17.229], [0.674, 5.649, 17.183], [2.917, 3.494, 18.754], [-7.566, 6.094, 18.725], [-2.286, 4.832, 18.66], [-1.635, 2.181, 19.513], [-8.198, 8.736, 19.471], [-2.953, 7.432, 19.816], [0.301, 4.152, 19.83], [-6.218, 10.684, 19.85], [-4.92, 5.475, 19.679], [-0.313, 6.789, 20.476], [0.963, 1.535, 20.494], [-5.623, 8.058, 20.484], [1.846, 4.554, 22.111], [-8.592, 7.178, 22.135], [-3.38, 5.865, 22.135], [-1.267, 3.742, 22.093], [-7.781, 10.268, 22.125], [-6.465, 5.053, 22.155], [0.947, 1.551, 23.756], [-5.545, 8.092, 23.786], [-0.375, 6.738, 23.761], [0.286, 4.134, 24.572], [-6.24, 10.709, 24.606], [-4.908, 5.447, 24.532], [-1.686, 2.193, 24.372], [-8.18, 8.731, 24.448], [-2.937, 7.391, 24.553], [-2.287, 4.723, 25.649], [2.904, 3.536, 25.547], [-7.497, 6.118, 25.623]]}, "structure_relaxed_in_r2scan": {"lattice_angstrom": [[3.921, 3.921, 0.0], [-11.762, 7.841, 0.0], [5.61, -1.441, 42.404]], "species": ["Pb", "Pb", "Pb", "Pb", "Pb", "Pb", "Pb", "Pb", "Rh", "Ge", "Pb", "Rh", "Rh", "Ge", "Rh", "Ge", "Ge", "Rh", "Rh", "Ge", "Si", "Si", "Si", "Si", "Rh", "Ge", "Si", "Ge", "Ge", "Ge", "Ge", "Ge", "Si", "Si", "Si", "Si", "Si", "Ge", "Ge", "Ge", "Ge", "Ge", "Si", "Si", "Si", "Si", "Si", "Ge", "Ge", "Ge", "Ge", "Ge", "Si", "Si", "Si", "Si", "Si", "Ge", "Ge", "Ge", "Ge", "Ge", "Si", "Si", "Si", "Si", "Si", "Ge", "Ge", "Ge", "Ge", "Ge", "Si", "Si", "Si", "Si", "Si", "Ge", "Ge", "Ge", "Ge", "Ge", "Si", "Si", "Si", "Si", "Si", "Ge", "Ge", "Ge", "Ge", "Ge", "Si", "Si", "Si", "Si", "Si", "Rh", "Rh", "Ge", "Ge", "Ge", "Ge", "Si", "Rh", "Rh", "Rh", "Ge", "Si", "Si", "Rh", "Si", "Rh", "Si", "Rh", "Pb", "Pb", "Pb", "Pb", "Pb", "Pb", "Pb", "Pb", "Pb", "Pb", "Pb", "Pb", "Rh", "Rh", "Rh", "Rh", "Rh", "Rh", "Pb", "Pb", "Pb", "Pb", "Pb", "Pb", "Pb", "Pb", "Pb", "Pb", "Pb", "Pb", "Rh", "Rh", "Rh", "Rh", "Rh", "Rh", "Pb", "Pb", "Pb"], "cartesian_positions_angstrom": [[0.374, 5.937, -15.484], [-4.754, 7.198, -15.406], [1.727, 0.569, -15.385], [-0.486, 2.776, -15.352], [-7.048, 9.262, -15.35], [-5.711, 4.144, -14.771], [1.753, 4.426, -12.889], [-1.912, 4.703, -12.981], [-3.738, 6.756, -12.874], [-6.17, 7.192, -12.348], [-11.076, 7.115, -12.465], [-5.666, 4.822, -12.088], [-1.726, 2.631, -11.12], [-4.13, 3.053, -11.64], [-0.059, 4.88, -10.604], [0.53, 2.3, -10.435], [-3.99, 8.407, -11.085], [2.442, 3.774, -10.096], [-6.435, 9.001, -10.726], [-3.743, 5.901, -10.504], [-8.67, 9.382, -10.254], [-2.43, 1.779, -9.071], [-1.775, 5.391, -9.161], [-5.809, 5.013, -9.663], [-10.403, 7.906, -9.935], [-6.875, 7.038, -9.252], [-9.164, 6.207, -8.96], [2.056, 3.341, -7.64], [-2.031, 3.652, -7.556], [-1.902, 7.448, -7.769], [-9.882, 8.554, -7.576], [-5.833, 8.306, -7.433], [0.003, 0.012, -6.223], [-3.825, 7.798, -6.287], [-7.902, 7.929, -6.256], [0.041, 3.864, -6.303], [-3.977, 3.893, -6.238], [0.0, 1.96, -4.852], [-7.841, 5.881, -4.852], [-7.841, 9.802, -4.852], [0.0, 5.881, -4.852], [-3.921, 5.881, -4.852], [-5.881, 9.802, -3.465], [-1.96, 5.881, -3.465], [-5.881, 5.881, -3.465], [1.96, 1.96, -3.465], [-1.96, 1.96, -3.465], [-9.802, 7.841, -2.079], [-5.881, 3.921, -2.079], [-5.881, 7.841, -2.079], [1.96, 3.921, -2.079], [-1.96, 3.921, -2.079], [-3.921, 7.841, -0.693], [0.0, 3.921, -0.693], [-3.921, 3.921, -0.693], [-7.841, 7.841, -0.693], [0.0, 0.0, -0.693], [-7.841, 5.881, 0.693], [0.0, 5.881, 0.693], [-3.921, 5.881, 0.693], [-7.841, 9.802, 0.693], [0.0, 1.96, 0.693], [-1.96, 5.881, 2.079], [1.96, 1.96, 2.079], [-1.96, 1.96, 2.079], [-5.881, 5.881, 2.079], [-5.881, 9.802, 2.079], [-5.881, 3.921, 3.465], [1.96, 3.921, 3.465], [-1.96, 3.921, 3.465], [-5.881, 7.841, 3.465], [-9.802, 7.841, 3.465], [0.0, 3.921, 4.852], [-7.841, 7.841, 4.852], [0.0, 0.0, 4.852], [-3.921, 3.921, 4.852], [-3.921, 7.841, 4.852], [0.013, 5.866, 6.275], [-7.862, 9.823, 6.279], [-0.02, 1.967, 6.219], [-3.913, 5.881, 6.232], [-7.821, 5.876, 6.201], [-5.823, 9.848, 7.594], [-5.882, 5.845, 7.6], [-1.977, 5.849, 7.652], [1.88, 2.026, 7.656], [-1.92, 1.937, 7.674], [-5.885, 7.839, 8.898], [-9.83, 7.89, 9.008], [-1.905, 7.812, 9.014], [-2.017, 3.891, 9.06], [1.922, 3.95, 9.129], [-7.763, 8.675, 10.138], [-3.956, 7.688, 10.289], [-7.79, 11.051, 10.418], [-4.034, 3.141, 10.521], [0.051, 4.662, 10.621], [-1.937, 3.76, 11.555], [-9.499, 7.793, 11.591], [-8.208, 5.647, 11.728], [-1.432, 1.348, 11.8], [-2.948, 5.973, 11.772], [-5.78, 6.382, 12.068], [-7.383, 8.908, 12.457], [-4.557, 4.229, 12.763], [-8.076, 11.187, 12.826], [0.666, 4.046, 12.917], [1.162, 1.628, 13.227], [-3.309, 2.408, 13.365], [-2.882, 7.921, 13.406], [-5.42, 8.291, 13.668], [-9.846, 6.734, 13.722], [-1.193, 1.949, 14.239], [-4.22, 6.121, 14.224], [-8.596, 8.627, 14.4], [-1.593, 4.657, 14.632], [-7.308, 6.254, 15.266], [2.686, 3.426, 15.433], [-6.672, 9.156, 16.988], [-0.178, 2.622, 17.008], [-9.778, 8.239, 17.1], [-4.393, 7.002, 17.185], [-5.341, 3.977, 17.141], [0.709, 5.671, 17.116], [2.916, 3.487, 18.744], [-7.59, 6.085, 18.69], [-2.248, 4.847, 18.636], [-1.621, 2.161, 19.451], [-8.2, 8.735, 19.413], [-2.946, 7.442, 19.84], [0.301, 4.154, 19.883], [-6.221, 10.677, 19.89], [-4.909, 5.468, 19.559], [-0.288, 6.808, 20.444], [0.97, 1.532, 20.481], [-5.631, 8.039, 20.462], [1.846, 4.566, 22.127], [-8.6, 7.182, 22.15], [-3.392, 5.864, 22.11], [-1.264, 3.746, 22.114], [-7.782, 10.269, 22.152], [-6.465, 5.052, 22.147], [0.944, 1.587, 23.768], [-5.54, 8.105, 23.783], [-0.388, 6.698, 23.735], [0.274, 4.092, 24.85], [-6.246, 10.722, 24.631], [-4.911, 5.449, 24.515], [-1.709, 2.186, 24.367], [-8.17, 8.714, 24.437], [-2.934, 7.384, 24.531], [-2.328, 4.739, 25.599], [2.938, 3.545, 25.592], [-7.496, 6.116, 25.62]]}}, {"contact_face": "(101)", "contact_strains_percent": [4.8, -2.3], "area_angstrom2": 92.2, "formula": "Ge60Pb41Rh24Si54", "electron_barrier_eV": 0.9, "hole_barrier_eV": 0.14, "interface_energy_J_per_m2": 0.5, "rough_electron_barriers_at_the_semiconductors_upper_and_lower_faces_from_the_field_in_its_middle_eV": [0.99, 0.8], "k_mesh": [6, 2, 1], "largest_force_eV_per_angstrom": 0.096, "relaxation_settled": true, "thickest_mixed_layer_angstrom": 4.0, "contact_atoms": 65, "contact_atoms_over_3.6_angstrom_from_the_semiconductors": 38, "structure_from_the_learned_potential": {"lattice_angstrom": [[3.921, 3.921, 0.0], [-11.762, 11.762, 0.0], [0.603, 1.259, 42.328]], "species": ["Pb", "Pb", "Pb", "Rh", "Rh", "Rh", "Pb", "Pb", "Pb", "Pb", "Pb", "Rh", "Rh", "Pb", "Pb", "Pb", "Pb", "Rh", "Rh", "Ge", "Ge", "Ge", "Ge", "Ge", "Ge", "Si", "Si", "Si", "Si", "Si", "Si", "Ge", "Ge", "Ge", "Ge", "Ge", "Ge", "Si", "Si", "Si", "Si", "Si", "Si", "Ge", "Ge", "Ge", "Ge", "Ge", "Ge", "Si", "Si", "Si", "Si", "Si", "Si", "Ge", "Ge", "Ge", "Ge", "Ge", "Ge", "Si", "Si", "Si", "Si", "Si", "Si", "Ge", "Ge", "Ge", "Ge", "Ge", "Ge", "Si", "Si", "Si", "Si", "Si", "Si", "Ge", "Ge", "Ge", "Ge", "Ge", "Ge", "Si", "Si", "Si", "Si", "Si", "Si", "Ge", "Ge", "Ge", "Ge", "Ge", "Ge", "Si", "Si", "Si", "Si", "Si", "Si", "Ge", "Ge", "Ge", "Ge", "Ge", "Ge", "Si", "Si", "Si", "Si", "Si", "Si", "Ge", "Ge", "Ge", "Ge", "Ge", "Ge", "Si", "Si", "Si", "Si", "Si", "Rh", "Si", "Ge", "Ge", "Ge", "Ge", "Rh", "Rh", "Rh", "Pb", "Pb", "Pb", "Ge", "Rh", "Pb", "Pb", "Ge", "Pb", "Pb", "Pb", "Rh", "Rh", "Rh", "Pb", "Pb", "Pb", "Pb", "Pb", "Pb", "Rh", "Rh", "Rh", "Pb", "Pb", "Pb", "Pb", "Pb", "Pb", "Rh", "Rh", "Rh", "Pb", "Pb", "Pb", "Pb", "Pb", "Pb", "Rh", "Rh", "Rh", "Pb", "Pb", "Pb"], "cartesian_positions_angstrom": [[-7.677, 12.518, -18.09], [-4.799, 7.523, -17.999], [1.782, 6.236, -17.879], [-9.132, 10.001, -17.814], [-2.35, 9.017, -17.667], [0.079, 3.981, -17.739], [-11.216, 11.952, -17.286], [-4.48, 11.204, -17.241], [-1.679, 6.137, -17.094], [1.801, 2.757, -15.915], [-7.05, 9.924, -15.752], [-9.023, 11.875, -15.621], [-5.995, 7.348, -15.477], [-4.294, 5.096, -15.489], [-3.564, 8.898, -15.082], [-6.577, 13.339, -14.958], [1.728, 5.892, -14.656], [0.022, 0.165, -14.33], [-0.14, 3.787, -14.2], [-2.123, 4.878, -13.306], [-9.521, 12.391, -13.266], [-5.95, 8.206, -13.17], [-5.872, 11.109, -13.111], [-2.027, 7.415, -13.124], [2.043, 3.114, -13.011], [-11.623, 11.82, -11.929], [0.015, 3.928, -11.9], [-3.92, 4.013, -11.873], [-3.962, 11.737, -11.789], [-3.98, 7.856, -11.757], [-7.77, 11.723, -11.755], [0.081, 5.914, -10.508], [-0.042, 1.978, -10.471], [-7.738, 13.764, -10.464], [-3.883, 9.803, -10.365], [-4.008, 5.894, -10.375], [-7.927, 9.772, -10.375], [1.98, 1.989, -9.121], [-1.935, 5.888, -9.108], [-5.904, 9.798, -9.039], [-1.948, 1.959, -9.032], [-1.977, 9.795, -8.938], [-5.902, 13.737, -8.954], [-1.944, 3.938, -7.667], [1.964, 3.911, -7.656], [-9.799, 11.816, -7.647], [-1.952, 7.802, -7.625], [-5.901, 11.749, -7.617], [-5.887, 7.859, -7.606], [-7.854, 7.842, -6.234], [-7.856, 11.766, -6.235], [0.018, 7.841, -6.251], [-3.916, 7.837, -6.236], [0.0, 0.008, -6.253], [0.005, 3.92, -6.254], [-7.841, 9.802, -4.852], [-7.841, 13.722, -4.852], [-3.921, 5.881, -4.852], [-3.921, 9.802, -4.852], [0.0, 1.96, -4.852], [0.0, 5.881, -4.852], [-5.881, 5.881, -3.465], [-5.881, 9.802, -3.465], [1.96, 5.881, -3.465], [-1.96, 5.881, -3.465], [-9.802, 9.802, -3.465], [1.96, 1.96, -3.465], [-5.881, 7.841, -2.079], [-5.881, 11.762, -2.079], [-1.96, 3.921, -2.079], [-1.96, 7.841, -2.079], [-9.802, 11.762, -2.079], [1.96, 3.921, -2.079], [0.0, 7.841, -0.693], [-3.921, 7.841, -0.693], [0.0, 0.0, -0.693], [0.0, 3.921, -0.693], [-3.921, 11.762, -0.693], [-7.841, 11.762, -0.693], [-3.921, 5.881, 0.693], [-3.921, 9.802, 0.693], [0.0, 1.96, 0.693], [0.0, 5.881, 0.693], [-7.841, 9.802, 0.693], [-7.841, 13.722, 0.693], [1.96, 5.881, 2.079], [-1.96, 5.881, 2.079], [-9.802, 9.802, 2.079], [1.96, 1.96, 2.079], [-5.881, 5.881, 2.079], [-5.881, 9.802, 2.079], [-1.96, 3.921, 3.465], [-1.96, 7.841, 3.465], [-9.802, 11.762, 3.465], [1.96, 3.921, 3.465], [-5.881, 7.841, 3.465], [-5.881, 11.762, 3.465], [0.0, 0.0, 4.852], [0.0, 3.921, 4.852], [-3.921, 11.762, 4.852], [-7.841, 11.762, 4.852], [0.0, 7.841, 4.852], [-3.921, 7.841, 4.852], [0.043, 1.962, 6.227], [0.061, 5.892, 6.25], [-7.88, 9.785, 6.256], [-7.824, 13.739, 6.272], [-3.971, 5.873, 6.222], [-3.953, 9.791, 6.246], [-1.975, 5.834, 7.524], [-5.924, 9.739, 7.638], [-2.008, 9.802, 7.652], [1.97, 2.041, 7.66], [-1.859, 2.026, 7.662], [-5.888, 13.691, 7.725], [-2.002, 7.754, 8.898], [-9.686, 11.839, 9.022], [-1.757, 4.024, 9.066], [-5.932, 11.631, 9.086], [-6.002, 7.813, 9.092], [1.868, 4.024, 9.091], [0.025, 7.257, 10.111], [-7.765, 15.588, 10.274], [-3.943, 7.619, 10.331], [-7.872, 11.477, 10.596], [-4.06, 11.738, 10.598], [0.138, 4.919, 10.705], [2.273, 5.232, 11.538], [-4.371, 5.476, 11.513], [-7.006, 13.628, 11.516], [-1.969, 4.847, 11.832], [-3.712, 9.54, 11.825], [-8.487, 9.689, 12.039], [0.026, 0.128, 12.665], [-0.898, 2.978, 12.894], [1.771, 2.416, 12.978], [-6.145, 8.51, 13.12], [0.18, 6.592, 13.301], [-8.77, 11.608, 13.5], [-1.882, 9.591, 13.487], [-5.813, 12.027, 13.994], [-3.234, 6.909, 14.078], [-1.067, 1.311, 14.656], [-1.38, 4.488, 15.503], [-10.838, 10.965, 15.482], [-3.969, 9.909, 15.455], [-8.087, 12.302, 15.77], [-5.466, 7.494, 15.836], [1.051, 5.908, 16.094], [-0.803, 8.41, 16.151], [1.629, 2.865, 16.246], [-7.373, 9.58, 16.226], [-0.793, 1.711, 17.88], [-5.945, 12.219, 17.685], [-3.287, 7.103, 17.666], [-2.689, 4.142, 18.144], [-7.963, 14.454, 18.12], [-5.228, 9.337, 18.091], [-0.256, 5.55, 18.554], [-9.399, 11.973, 18.394], [-6.686, 6.858, 18.439], [1.624, 3.293, 19.933], [-7.453, 9.872, 19.856], [-0.872, 8.7, 19.924], [-2.367, 6.232, 20.312], [0.189, 0.782, 20.34], [-4.982, 11.297, 20.255], [-1.689, 3.257, 20.741], [-6.963, 13.544, 20.619], [-4.281, 8.444, 20.645], [-0.277, 6.032, 22.17], [-9.405, 12.244, 22.053], [-6.721, 7.196, 22.134], [-2.133, 8.27, 22.497], [0.417, 2.726, 22.593], [-8.705, 9.312, 22.417], [-3.5, 5.687, 22.98], [2.748, 4.273, 22.875], [-6.224, 10.777, 22.849]]}, "structure_relaxed_in_r2scan": {"lattice_angstrom": [[3.921, 3.921, 0.0], [-11.762, 11.762, 0.0], [0.624, 1.294, 42.283]], "species": ["Pb", "Pb", "Pb", "Rh", "Rh", "Rh", "Pb", "Pb", "Pb", "Pb", "Pb", "Rh", "Rh", "Pb", "Pb", "Pb", "Pb", "Rh", "Rh", "Ge", "Ge", "Ge", "Ge", "Ge", "Ge", "Si", "Si", "Si", "Si", "Si", "Si", "Ge", "Ge", "Ge", "Ge", "Ge", "Ge", "Si", "Si", "Si", "Si", "Si", "Si", "Ge", "Ge", "Ge", "Ge", "Ge", "Ge", "Si", "Si", "Si", "Si", "Si", "Si", "Ge", "Ge", "Ge", "Ge", "Ge", "Ge", "Si", "Si", "Si", "Si", "Si", "Si", "Ge", "Ge", "Ge", "Ge", "Ge", "Ge", "Si", "Si", "Si", "Si", "Si", "Si", "Ge", "Ge", "Ge", "Ge", "Ge", "Ge", "Si", "Si", "Si", "Si", "Si", "Si", "Ge", "Ge", "Ge", "Ge", "Ge", "Ge", "Si", "Si", "Si", "Si", "Si", "Si", "Ge", "Ge", "Ge", "Ge", "Ge", "Ge", "Si", "Si", "Si", "Si", "Si", "Si", "Ge", "Ge", "Ge", "Ge", "Ge", "Ge", "Si", "Si", "Si", "Si", "Si", "Rh", "Si", "Ge", "Ge", "Ge", "Ge", "Rh", "Rh", "Rh", "Pb", "Pb", "Pb", "Ge", "Rh", "Pb", "Pb", "Ge", "Pb", "Pb", "Pb", "Rh", "Rh", "Rh", "Pb", "Pb", "Pb", "Pb", "Pb", "Pb", "Rh", "Rh", "Rh", "Pb", "Pb", "Pb", "Pb", "Pb", "Pb", "Rh", "Rh", "Rh", "Pb", "Pb", "Pb", "Pb", "Pb", "Pb", "Rh", "Rh", "Rh", "Pb", "Pb", "Pb"], "cartesian_positions_angstrom": [[-7.709, 12.497, -18.065], [-4.721, 7.511, -17.966], [1.997, 6.263, -17.814], [-9.153, 9.967, -17.874], [-2.267, 8.991, -17.615], [0.079, 4.217, -17.566], [-11.199, 11.881, -17.295], [-4.428, 11.242, -17.264], [-1.652, 6.234, -16.963], [1.784, 2.758, -15.907], [-7.085, 9.959, -15.705], [-9.1, 11.82, -15.596], [-5.987, 7.373, -15.447], [-4.37, 5.148, -15.347], [-3.646, 9.026, -15.029], [-6.636, 13.304, -14.875], [1.8, 5.865, -14.454], [0.028, 0.105, -14.246], [-0.178, 3.871, -14.228], [-2.167, 4.969, -13.405], [-9.513, 12.334, -13.241], [-5.959, 8.233, -13.112], [-5.866, 11.066, -13.081], [-2.041, 7.47, -13.096], [2.025, 3.037, -12.99], [-11.629, 11.78, -11.88], [0.063, 3.906, -11.896], [-3.904, 4.016, -11.882], [-3.97, 11.717, -11.752], [-3.984, 7.871, -11.717], [-7.768, 11.702, -11.72], [0.074, 5.905, -10.514], [-0.048, 1.961, -10.463], [-7.759, 13.738, -10.431], [-3.883, 9.8, -10.323], [-4.0, 5.889, -10.37], [-7.934, 9.755, -10.349], [1.967, 1.972, -9.092], [-1.936, 5.891, -9.102], [-5.906, 9.793, -9.02], [-1.96, 1.948, -9.024], [-1.965, 9.79, -8.923], [-5.905, 13.728, -8.928], [-1.946, 3.935, -7.672], [1.958, 3.906, -7.652], [-9.806, 11.806, -7.629], [-1.948, 7.799, -7.618], [-5.905, 11.74, -7.603], [-5.883, 7.854, -7.597], [-7.851, 7.84, -6.231], [-7.857, 11.764, -6.227], [0.02, 7.84, -6.25], [-3.912, 7.837, -6.232], [-0.008, 0.006, -6.246], [0.0, 3.919, -6.253], [-7.841, 9.802, -4.852], [-7.841, 13.722, -4.852], [-3.921, 5.881, -4.852], [-3.921, 9.802, -4.852], [0.0, 1.96, -4.852], [0.0, 5.881, -4.852], [-5.881, 5.881, -3.465], [-5.881, 9.802, -3.465], [1.96, 5.881, -3.465], [-1.96, 5.881, -3.465], [-9.802, 9.802, -3.465], [1.96, 1.96, -3.465], [-5.881, 7.841, -2.079], [-5.881, 11.762, -2.079], [-1.96, 3.921, -2.079], [-1.96, 7.841, -2.079], [-9.802, 11.762, -2.079], [1.96, 3.921, -2.079], [0.0, 7.841, -0.693], [-3.921, 7.841, -0.693], [0.0, 0.0, -0.693], [0.0, 3.921, -0.693], [-3.921, 11.762, -0.693], [-7.841, 11.762, -0.693], [-3.921, 5.881, 0.693], [-3.921, 9.802, 0.693], [0.0, 1.96, 0.693], [0.0, 5.881, 0.693], [-7.841, 9.802, 0.693], [-7.841, 13.722, 0.693], [1.96, 5.881, 2.079], [-1.96, 5.881, 2.079], [-9.802, 9.802, 2.079], [1.96, 1.96, 2.079], [-5.881, 5.881, 2.079], [-5.881, 9.802, 2.079], [-1.96, 3.921, 3.465], [-1.96, 7.841, 3.465], [-9.802, 11.762, 3.465], [1.96, 3.921, 3.465], [-5.881, 7.841, 3.465], [-5.881, 11.762, 3.465], [0.0, 0.0, 4.852], [0.0, 3.921, 4.852], [-3.921, 11.762, 4.852], [-7.841, 11.762, 4.852], [0.0, 7.841, 4.852], [-3.921, 7.841, 4.852], [0.031, 1.96, 6.216], [0.057, 5.89, 6.254], [-7.878, 9.79, 6.254], [-7.828, 13.746, 6.278], [-3.974, 5.873, 6.211], [-3.95, 9.792, 6.241], [-1.988, 5.811, 7.511], [-5.919, 9.746, 7.629], [-1.999, 9.799, 7.638], [1.954, 2.024, 7.647], [-1.857, 2.011, 7.66], [-5.886, 13.7, 7.715], [-2.015, 7.74, 8.861], [-9.683, 11.841, 9.029], [-1.768, 4.012, 9.065], [-5.928, 11.648, 9.075], [-5.993, 7.814, 9.07], [1.877, 4.009, 9.083], [0.005, 7.228, 10.078], [-7.774, 15.626, 10.286], [-3.935, 7.603, 10.297], [-7.863, 11.488, 10.575], [-4.037, 11.729, 10.563], [0.152, 4.937, 10.699], [2.251, 5.312, 11.566], [-4.384, 5.456, 11.459], [-6.954, 13.643, 11.493], [-1.957, 4.912, 11.798], [-3.659, 9.533, 11.768], [-8.423, 9.674, 12.013], [-0.009, 0.155, 12.689], [-0.895, 3.048, 12.928], [1.763, 2.384, 12.866], [-6.132, 8.469, 13.083], [0.12, 6.681, 13.334], [-8.848, 11.577, 13.474], [-1.873, 9.615, 13.453], [-5.831, 11.986, 13.91], [-3.285, 6.892, 14.062], [-1.104, 1.328, 14.653], [-1.385, 4.483, 15.515], [-10.911, 10.974, 15.44], [-3.92, 9.877, 15.445], [-8.165, 12.356, 15.691], [-5.545, 7.575, 15.856], [1.016, 5.883, 16.113], [-0.766, 8.423, 16.134], [1.612, 2.848, 16.184], [-7.386, 9.651, 16.105], [-0.773, 1.699, 17.838], [-5.927, 12.238, 17.604], [-3.296, 7.169, 17.638], [-2.632, 4.115, 18.171], [-7.926, 14.365, 18.066], [-5.238, 9.379, 18.107], [-0.279, 5.607, 18.551], [-9.394, 11.922, 18.339], [-6.69, 6.879, 18.414], [1.635, 3.264, 19.872], [-7.451, 9.89, 19.798], [-0.83, 8.777, 19.888], [-2.404, 6.37, 20.286], [0.224, 0.642, 20.233], [-4.998, 11.302, 20.242], [-1.584, 3.314, 20.751], [-6.951, 13.472, 20.567], [-4.298, 8.468, 20.633], [-0.242, 6.21, 22.193], [-9.381, 12.174, 21.959], [-6.674, 7.227, 22.118], [-2.094, 8.385, 22.41], [0.511, 2.44, 22.477], [-8.646, 9.316, 22.332], [-3.416, 5.669, 22.968], [2.598, 4.27, 22.844], [-6.164, 10.795, 22.834]]}}, {"contact_face": "(101)", "contact_strains_percent": [6.6, -4.0], "area_angstrom2": 92.2, "formula": "Ge55Pb30Rh19Si55", "electron_barrier_eV": 0.85, "hole_barrier_eV": 0.19, "interface_energy_J_per_m2": 0.39, "k_mesh": [4, 4, 1], "largest_force_eV_per_angstrom": 0.073, "relaxation_settled": true, "thickest_mixed_layer_angstrom": 2.2, "contact_atoms": 49, "contact_atoms_over_3.6_angstrom_from_the_semiconductors": 20, "structure_from_the_learned_potential": {"lattice_angstrom": [[3.921, 7.841, 0.0], [-7.841, 7.841, 0.0], [2.173, -1.83, 37.469]], "species": ["Pb", "Pb", "Pb", "Rh", "Rh", "Rh", "Pb", "Pb", "Pb", "Si", "Rh", "Si", "Si", "Pb", "Pb", "Pb", "Rh", "Si", "Si", "Si", "Ge", "Rh", "Ge", "Ge", "Si", "Ge", "Ge", "Ge", "Si", "Si", "Si", "Si", "Si", "Si", "Ge", "Ge", "Ge", "Ge", "Ge", "Ge", "Si", "Si", "Si", "Si", "Si", "Si", "Ge", "Ge", "Ge", "Ge", "Ge", "Ge", "Si", "Si", "Si", "Si", "Si", "Si", "Ge", "Ge", "Ge", "Ge", "Ge", "Ge", "Si", "Si", "Si", "Si", "Si", "Si", "Ge", "Ge", "Ge", "Ge", "Ge", "Ge", "Si", "Si", "Si", "Si", "Si", "Si", "Ge", "Ge", "Ge", "Ge", "Ge", "Ge", "Si", "Si", "Si", "Si", "Si", "Si", "Ge", "Ge", "Ge", "Ge", "Ge", "Ge", "Si", "Si", "Si", "Si", "Si", "Si", "Ge", "Ge", "Ge", "Ge", "Ge", "Ge", "Si", "Si", "Si", "Si", "Si", "Si", "Rh", "Ge", "Ge", "Ge", "Ge", "Rh", "Pb", "Rh", "Ge", "Ge", "Ge", "Rh", "Pb", "Pb", "Pb", "Pb", "Pb", "Rh", "Rh", "Rh", "Pb", "Pb", "Pb", "Pb", "Pb", "Pb", "Rh", "Rh", "Rh", "Pb", "Pb", "Pb", "Pb", "Pb", "Pb", "Rh", "Rh", "Rh", "Pb", "Pb", "Pb"], "cartesian_positions_angstrom": [[2.082, 8.835, -15.812], [-4.556, 11.363, -15.657], [-3.468, 6.166, -15.536], [-6.961, 9.557, -15.489], [-1.776, 12.299, -15.464], [0.234, 6.959, -15.102], [-0.439, 4.237, -15.082], [-1.739, 9.512, -14.921], [-3.346, 14.564, -14.871], [1.694, 6.101, -13.537], [1.788, 3.711, -13.351], [-2.031, 11.931, -13.224], [-6.863, 9.226, -13.22], [-2.375, 2.688, -13.12], [-1.581, 6.908, -12.988], [-4.433, 8.049, -12.359], [0.932, 7.922, -12.172], [-4.11, 11.858, -12.009], [3.307, 8.06, -11.77], [0.201, 3.838, -11.689], [-0.37, 11.743, -11.485], [-1.88, 4.776, -11.242], [-3.929, 13.826, -10.546], [0.195, 6.159, -10.546], [0.078, 9.524, -10.492], [-3.91, 9.972, -10.47], [-3.987, 6.126, -10.382], [-0.03, 1.976, -10.195], [-1.896, 9.747, -9.158], [-1.882, 5.915, -9.095], [-2.02, 13.726, -9.051], [2.019, 5.87, -9.036], [-5.817, 9.805, -8.994], [1.861, 9.851, -8.948], [-1.943, 11.717, -7.705], [-1.967, 7.862, -7.664], [-5.877, 7.829, -7.62], [-5.873, 11.766, -7.616], [1.955, 7.839, -7.621], [-1.974, 3.989, -7.605], [-0.005, 0.004, -6.24], [-0.002, 3.928, -6.238], [-0.012, 7.837, -6.25], [-3.94, 3.936, -6.247], [-3.912, 7.832, -6.247], [-3.891, 11.756, -6.262], [0.0, 1.96, -4.852], [0.0, 5.881, -4.852], [0.0, 9.802, -4.852], [-3.921, 5.881, -4.852], [-3.921, 9.802, -4.852], [-3.921, 13.722, -4.852], [-1.96, 13.722, -3.465], [-5.881, 9.802, -3.465], [1.96, 5.881, -3.465], [1.96, 9.802, -3.465], [-1.96, 5.881, -3.465], [-1.96, 9.802, -3.465], [-5.881, 7.841, -2.079], [1.96, 3.921, -2.079], [1.96, 7.841, -2.079], [-1.96, 3.921, -2.079], [-1.96, 7.841, -2.079], [-1.96, 11.762, -2.079], [-3.921, 3.921, -0.693], [-3.921, 7.841, -0.693], [-3.921, 11.762, -0.693], [0.0, 0.0, -0.693], [0.0, 3.921, -0.693], [0.0, 7.841, -0.693], [-3.921, 5.881, 0.693], [-3.921, 9.802, 0.693], [-3.921, 13.722, 0.693], [0.0, 1.96, 0.693], [0.0, 5.881, 0.693], [0.0, 9.802, 0.693], [1.96, 9.802, 2.079], [-1.96, 5.881, 2.079], [-1.96, 9.802, 2.079], [-5.881, 5.881, 2.079], [-5.881, 9.802, 2.079], [1.96, 5.881, 2.079], [-1.96, 3.921, 3.465], [-1.96, 7.841, 3.465], [-1.96, 11.762, 3.465], [-5.881, 7.841, 3.465], [1.96, 3.921, 3.465], [1.96, 7.841, 3.465], [0.0, 0.0, 4.852], [0.0, 3.921, 4.852], [0.0, 7.841, 4.852], [-3.921, 3.921, 4.852], [-3.921, 7.841, 4.852], [-3.921, 11.762, 4.852], [-0.033, 1.971, 6.218], [0.008, 5.867, 6.222], [-0.039, 9.805, 6.263], [-3.914, 5.877, 6.256], [-3.896, 9.806, 6.263], [-3.9, 13.712, 6.244], [-5.906, 9.837, 7.567], [1.965, 5.786, 7.606], [-1.987, 1.986, 7.619], [-1.931, 5.914, 7.631], [-1.953, 13.682, 7.669], [-1.967, 9.795, 7.754], [1.874, 7.783, 8.861], [-5.912, 7.892, 8.917], [-1.912, 3.965, 9.025], [-5.787, 11.7, 9.073], [-1.974, 7.78, 9.164], [-1.94, 11.772, 9.158], [3.829, 7.795, 10.166], [0.077, 3.97, 10.428], [0.068, 7.883, 10.446], [-4.103, 8.273, 10.439], [-3.844, 4.351, 10.47], [-3.882, 11.495, 10.629], [-3.038, 6.408, 11.221], [-0.544, 1.89, 11.504], [0.871, 9.931, 11.549], [-4.047, 13.746, 11.64], [0.283, 5.905, 11.919], [-3.918, 9.754, 12.179], [-5.348, 6.616, 12.778], [-3.879, 4.076, 12.818], [-2.124, 10.952, 13.107], [-1.891, 5.496, 13.172], [-0.139, 0.365, 13.463], [2.201, 6.264, 13.498], [-5.727, 11.282, 13.505], [0.637, 8.609, 13.98], [-2.303, 7.976, 14.883], [-0.685, 2.931, 15.223], [-3.503, 13.316, 15.187], [-3.384, 10.535, 15.153], [-2.237, 5.224, 15.512], [2.856, 8.068, 15.707], [-5.81, 8.653, 15.707], [-0.557, 11.3, 15.738], [0.622, 5.958, 15.859], [0.824, 8.92, 17.434], [-5.607, 11.55, 17.352], [-4.303, 6.298, 17.247], [-2.678, 12.149, 17.616], [-1.349, 6.943, 17.674], [0.104, 1.799, 17.801], [-2.692, 9.386, 17.932], [-1.38, 4.184, 18.225], [-4.023, 14.681, 18.164], [-0.425, 11.436, 19.464], [0.916, 6.232, 19.595], [-5.52, 8.882, 19.39], [-5.603, 6.056, 19.764], [-0.499, 8.61, 19.928], [0.91, 3.552, 20.017], [-3.845, 11.872, 20.254], [-2.668, 6.663, 20.324], [-1.316, 1.534, 20.359]]}, "structure_relaxed_in_r2scan": {"lattice_angstrom": [[3.921, 7.841, 0.0], [-7.841, 7.841, 0.0], [2.117, -1.826, 37.4]], "species": ["Pb", "Pb", "Pb", "Rh", "Rh", "Rh", "Pb", "Pb", "Pb", "Si", "Rh", "Si", "Si", "Pb", "Pb", "Pb", "Rh", "Si", "Si", "Si", "Ge", "Rh", "Ge", "Ge", "Si", "Ge", "Ge", "Ge", "Si", "Si", "Si", "Si", "Si", "Si", "Ge", "Ge", "Ge", "Ge", "Ge", "Ge", "Si", "Si", "Si", "Si", "Si", "Si", "Ge", "Ge", "Ge", "Ge", "Ge", "Ge", "Si", "Si", "Si", "Si", "Si", "Si", "Ge", "Ge", "Ge", "Ge", "Ge", "Ge", "Si", "Si", "Si", "Si", "Si", "Si", "Ge", "Ge", "Ge", "Ge", "Ge", "Ge", "Si", "Si", "Si", "Si", "Si", "Si", "Ge", "Ge", "Ge", "Ge", "Ge", "Ge", "Si", "Si", "Si", "Si", "Si", "Si", "Ge", "Ge", "Ge", "Ge", "Ge", "Ge", "Si", "Si", "Si", "Si", "Si", "Si", "Ge", "Ge", "Ge", "Ge", "Ge", "Ge", "Si", "Si", "Si", "Si", "Si", "Si", "Rh", "Ge", "Ge", "Ge", "Ge", "Rh", "Pb", "Rh", "Ge", "Ge", "Ge", "Rh", "Pb", "Pb", "Pb", "Pb", "Pb", "Rh", "Rh", "Rh", "Pb", "Pb", "Pb", "Pb", "Pb", "Pb", "Rh", "Rh", "Rh", "Pb", "Pb", "Pb", "Pb", "Pb", "Pb", "Rh", "Rh", "Rh", "Pb", "Pb", "Pb"], "cartesian_positions_angstrom": [[2.09, 8.805, -15.797], [-4.531, 11.339, -15.61], [-3.485, 6.177, -15.487], [-6.97, 9.525, -15.436], [-1.766, 12.271, -15.445], [0.261, 6.918, -15.084], [-0.436, 4.213, -15.051], [-1.724, 9.486, -14.9], [-3.343, 14.534, -14.815], [1.771, 6.107, -13.528], [1.785, 3.699, -13.313], [-2.006, 11.94, -13.193], [-6.879, 9.224, -13.161], [-2.436, 2.655, -13.139], [-1.551, 6.883, -12.976], [-4.43, 8.065, -12.39], [0.938, 7.935, -12.169], [-4.11, 11.891, -11.982], [3.302, 8.056, -11.743], [0.268, 3.936, -11.61], [-0.393, 11.738, -11.41], [-1.891, 4.764, -11.287], [-3.921, 13.846, -10.521], [0.2, 6.211, -10.49], [0.076, 9.5, -10.47], [-3.914, 9.988, -10.465], [-3.984, 6.14, -10.398], [-0.048, 2.016, -10.191], [-1.902, 9.733, -9.145], [-1.861, 5.895, -9.099], [-2.013, 13.734, -9.028], [2.037, 5.869, -9.0], [-5.825, 9.804, -8.993], [1.858, 9.843, -8.939], [-1.94, 11.715, -7.702], [-1.989, 7.844, -7.66], [-5.88, 7.838, -7.612], [-5.869, 11.759, -7.607], [1.956, 7.843, -7.608], [-1.967, 3.978, -7.609], [-0.004, 0.005, -6.232], [0.002, 3.926, -6.234], [-0.018, 7.831, -6.252], [-3.934, 3.939, -6.245], [-3.923, 7.829, -6.239], [-3.889, 11.751, -6.256], [0.0, 1.96, -4.852], [0.0, 5.881, -4.852], [0.0, 9.802, -4.852], [-3.921, 5.881, -4.852], [-3.921, 9.802, -4.852], [-3.921, 13.722, -4.852], [-1.96, 13.722, -3.465], [-5.881, 9.802, -3.465], [1.96, 5.881, -3.465], [1.96, 9.802, -3.465], [-1.96, 5.881, -3.465], [-1.96, 9.802, -3.465], [-5.881, 7.841, -2.079], [1.96, 3.921, -2.079], [1.96, 7.841, -2.079], [-1.96, 3.921, -2.079], [-1.96, 7.841, -2.079], [-1.96, 11.762, -2.079], [-3.921, 3.921, -0.693], [-3.921, 7.841, -0.693], [-3.921, 11.762, -0.693], [0.0, 0.0, -0.693], [0.0, 3.921, -0.693], [0.0, 7.841, -0.693], [-3.921, 5.881, 0.693], [-3.921, 9.802, 0.693], [-3.921, 13.722, 0.693], [0.0, 1.96, 0.693], [0.0, 5.881, 0.693], [0.0, 9.802, 0.693], [1.96, 9.802, 2.079], [-1.96, 5.881, 2.079], [-1.96, 9.802, 2.079], [-5.881, 5.881, 2.079], [-5.881, 9.802, 2.079], [1.96, 5.881, 2.079], [-1.96, 3.921, 3.465], [-1.96, 7.841, 3.465], [-1.96, 11.762, 3.465], [-5.881, 7.841, 3.465], [1.96, 3.921, 3.465], [1.96, 7.841, 3.465], [0.0, 0.0, 4.852], [0.0, 3.921, 4.852], [0.0, 7.841, 4.852], [-3.921, 3.921, 4.852], [-3.921, 7.841, 4.852], [-3.921, 11.762, 4.852], [-0.023, 1.972, 6.215], [0.014, 5.869, 6.22], [-0.028, 9.805, 6.263], [-3.907, 5.879, 6.251], [-3.885, 9.809, 6.262], [-3.899, 13.717, 6.241], [-5.893, 9.845, 7.56], [1.972, 5.8, 7.601], [-1.969, 1.987, 7.614], [-1.921, 5.906, 7.617], [-1.945, 13.694, 7.653], [-1.954, 9.82, 7.748], [1.88, 7.795, 8.871], [-5.91, 7.898, 8.906], [-1.901, 3.963, 9.024], [-5.766, 11.71, 9.065], [-1.979, 7.788, 9.149], [-1.908, 11.801, 9.165], [3.848, 7.812, 10.18], [0.098, 3.977, 10.42], [0.066, 7.9, 10.446], [-4.114, 8.295, 10.415], [-3.803, 4.436, 10.462], [-3.856, 11.518, 10.612], [-3.022, 6.496, 11.292], [-0.518, 1.905, 11.522], [0.91, 9.958, 11.558], [-4.064, 13.746, 11.645], [0.309, 5.912, 11.901], [-3.876, 9.756, 12.154], [-5.318, 6.638, 12.834], [-3.842, 4.091, 12.777], [-2.069, 10.952, 13.065], [-1.842, 5.457, 13.176], [-0.176, 0.344, 13.475], [2.211, 6.198, 13.521], [-5.686, 11.234, 13.505], [0.621, 8.511, 13.92], [-2.32, 7.956, 14.865], [-0.717, 2.883, 15.235], [-3.47, 13.312, 15.175], [-3.284, 10.548, 15.12], [-2.281, 5.189, 15.499], [2.8, 8.034, 15.723], [-5.838, 8.71, 15.697], [-0.546, 11.281, 15.727], [0.552, 5.934, 15.856], [0.756, 8.886, 17.405], [-5.617, 11.554, 17.363], [-4.341, 6.308, 17.21], [-2.668, 12.16, 17.608], [-1.389, 6.931, 17.651], [0.123, 1.8, 17.808], [-2.71, 9.376, 17.9], [-1.423, 4.163, 18.201], [-4.041, 14.702, 18.119], [-0.474, 11.427, 19.468], [0.87, 6.227, 19.566], [-5.528, 8.882, 19.376], [-5.658, 6.065, 19.727], [-0.613, 8.578, 19.892], [0.849, 3.544, 19.99], [-3.858, 11.869, 20.231], [-2.727, 6.658, 20.28], [-1.362, 1.54, 20.359]]}}], "notes_on_the_results": {"notes": ["at hole barriers under 0.13 eV the Fermi level is inside r²SCAN's own valence band, whose holes may hold the barrier up", "in 3 of its 4 cells the two crystals have mixed, so the interface isn't abrupt: the barrier there is that of the mixed layer found, and not of the contact's own crystal and face, and the interface energy includes the heat of that reaction, as far as this thin cell and short search let it go", "the search could add or remove atoms at the chemical potentials given, as if from a reservoir, and the interface energy includes what that gained; had the two crystals been their only source, with pure elements left over, the same cells would give 0.37 J/m², or less if those elements reacted in turn"]}, "run_times": ["structure search with the learned potential PET-MAD, 4 runs (154 to 202 atoms): 749 to 929 s each on 16 vCPUs (AMD EPYC).", "r²SCAN relaxation in our DFT code (202 atoms): 699 s on 60 vCPUs (Intel Xeon).", "r²SCAN single point in our DFT code (202 atoms): 442 s on 60 vCPUs (AMD EPYC).", "r²SCAN relaxation in our DFT code, 3 runs (154 to 179 atoms): 212 to 288 s each on 16 vCPUs (AMD EPYC).", "r²SCAN single point in our DFT code (154 atoms): 200 s on 16 vCPUs (AMD EPYC).", "r²SCAN single point in our DFT code, 2 runs (159 to 179 atoms): 160 to 177 s each on 60 vCPUs (AMD EPYC)."]}